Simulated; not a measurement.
{"molecule": "RuCl2(NH2)", "what": "How amidodichlororuthenium ionises, takes up an electron and breaks into ions, in the gas", "formula": "H2Cl2NRu", "ligands": {"NH2": "amido"}, "about": "Each species is calculated as one molecule in vacuum, in its lowest form found. Molecules are chosen to fill series, and some have never been made.", "series": ["The ions of MCl2(NH2), in the gas", "The ions of RuCl2X, in the gas", "The ions of RuClₙ(NH2), in the gas", "The ions of RuCl₃₋ₙ(NH2)ₙ, in the gas", "Ions by the loss of Cl from MCl2(NH2), in the gas", "Ions by the loss of Cl from RuCl2X, in the gas", "Ions by the loss of Cl from RuClₙ(NH2), in the gas", "Ions by the loss of NH2 from MCl2(NH2), in the gas", "Ions by the loss of X from RuCl2X, in the gas", "Ions by the loss of NH2 from RuClₙ(NH2), in the gas"], "method": {"program": "PySCF 2.15.1, with density fitting. Our own code converges most of its orbitals, by direct minimisation, moves the atoms, and does some of its sums in a faster order.", "structures": "Relaxed in ωB97X-D3(BJ) and def2-TZVP (def2-SVP on C and H past 12 atoms), with core potentials beyond Kr, and with diffuse s and p functions for an anion. Differences of its forces gave the harmonic vibrations. Hirshfeld's charges and spins rest on spherical, spin-restricted Hartree–Fock atoms in their ground configurations, with fractional fillings.", "search": "A neutral's shapes, conformers and spins were searched with the learned potential OrbMol-v2, and then with DFT. Each ion was relaxed in its likely spins, first in def2-SVP, from the neutral's structure, from forms that the potential proposed and, with up to 8 atoms, from stretched and bent ones. It's the lowest form that any start reached, even if its bonds changed. Other isomers weren't searched for, and may lie lower.", "energies": "Differences of single points on those structures, with all electrons and scalar relativity (X2C), in x2c-TZVPPall with diffuse s, p and d functions (on H, x2c-TZVPall with a diffuse s). Each electronic state is the lowest found in ωB97X-D3(BJ), and the other methods start from it. Open shells are unrestricted, and so is a singlet where that was found to lower it. The main method is ωB97M-V, whose VV10 term is added after convergence, and B2GP-PLYP is a double hybrid. Each species has the spin that is lowest in ωB97M-V, unless all three other functionals put another lower. PBE0, and r²SCAN more so, tend to spread a hole or an extra electron too widely, which makes such ions too stable. An anion counts only if it holds its electron, in ωB97M-V and at its own structure, since the energy of one that doesn't depends on the basis.", "CCSD(T)": "On BHandHLYP's determinant of the same state, in x2c-QZVPPall with diffuse s to f functions (on H, x2c-TZVPPall with diffuse s and p). The empty orbitals are cut to the natural ones with fillings over about 10⁻⁴, and MP2 adds the rest. The valence is correlated, with the outer core of groups 1 to 12 and the filled d shell of groups 13 and 14. It isn't extrapolated to a complete basis.", "shared_terms": "Every method's value includes the same spin–orbit shift, from two-component X2C with Boettger's screening, in a split-valence basis, with 30% exact and 70% non-collinear Slater exchange, whose spin part is scaled where a transition metal's spin would otherwise change. In tests that scaling itself lowered a state by up to 0.14 eV (2% of an ionisation energy), and which states had it isn't recorded. The shift can also miss much of a degenerate level's lowering, which matters most in small radicals of heavy metals. Adiabatic values and thresholds are for 0 K, with the same unscaled zero-point energies. Vertical ones have none. An affinity is positive where the anion lies below the neutral.", "neutrals_whose_search_was_refined_in_PBE0-D3(BJ)_in_dft": ["RuCl2(NH2)", "RuCl2", "NH2"]}, "checks_against_measurements": ["On 24 measured vertical ionisation energies of transition metals' compounds (d⁰ and d¹⁰ halides and oxides, metallocenes and two carbonyls), ωB97M-V is off by a mean of 0.22 eV (2.3%), which passes the limit of 5% that was set beforehand, as do its trends. It had no case like this one, so this counts as unchecked.", "On 23 measured adiabatic ionisation energies of transition metals' compounds (small oxides, carbonyls, Cp compounds and three monofluorides), ωB97M-V is off by a mean of 0.22 eV (2.9%), which passes the limit of 5% that was set beforehand, as do its trends. It had no case like this one, so this counts as unchecked.", "On 36 measured adiabatic electron affinities of transition metals' compounds (mostly oxides and carbonyls, with only two halides), ωB97M-V is off by a mean of 0.20 eV (9.8%), which passes the limit of 12% that was set beforehand, as do its trends. It had no case like this one, so this counts as unchecked.", "On 14 measured vertical detachment energies (two thirds of them of metal halides' closed-shell anions), ωB97M-V is off by a mean of 0.13 eV (2.7%), but that is too few to judge. It gave no value for 1 more. Its mean signed error is -2.0%, and its largest is 0.22 eV. Its differences between related molecules are 17% off, and 5 of the 5 that are clearly not zero have the right sign. The other methods' mean errors are PBE0-D3(BJ) 11.1% on 14, r²SCAN-D4 15.0% on 14, B2GP-PLYP-D3(BJ) 5.4% on 14, CCSD(T) 1.2% on 14.", "On 16 measured thresholds of dissociative ionisation (of halomethanes, three hydrides and three carbonyls), ωB97M-V is off by a mean of 0.25 eV (2.1%), which passes the limit of 3% that was set beforehand, as do its trends. It had no case like this one, so this counts as unchecked.", "Vertical affinities and the other thresholds have no check of their own."], "check_of_the_search": "120 of these molecules, of up to 25 atoms, were drawn at random and calculated again from other starts, with twice the search. Of 63 main-group ones, 59 kept their ionisation energies and adiabatic affinity within 0.05 eV (about 0.5% of an ionisation energy), and in 1 a value changed by over 0.2 eV or only one search found the ion. Of 57 with a transition metal, 54 kept their ionisation energies and adiabatic affinity within 0.05 eV (about 0.5% of an ionisation energy), and in none a value changed by over 0.2 eV or only one search found the ion.", "check_in_a_second_code": "Psi4 1.11 repeated ωB97M-V's single points for 56 small molecules drawn at random, from its own first guess and with no search for the electronic state. Of 99 adiabatic ionisation energies and affinities, 88 agree within 0.02 eV (about 0.2% of an ionisation energy, or 1% of an affinity), and 9 differ by over 0.1 eV. In 8 of those Psi4's total energies are the higher, as they would be if it stopped in a higher state. The median difference is 0.3 meV. ", "doubts": ["Some of these results are doubtful; see the notes after them."], "ionisation": {"vertical_ionisation_energy": {"eV": {"ωB97M-V": 8.87, "PBE0-D3(BJ)": 8.59, "r²SCAN-D4": 8.32, "B2GP-PLYP-D3(BJ)": 8.86, "CCSD(T)": 8.66}, "agreement": "They agree on its sign, and span 0.55 eV (6% of ωB97M-V's).", "of_which_eV": {"spin–orbit": 0.03}}, "adiabatic_ionisation_energy": {"eV": {"ωB97M-V": 8.76, "PBE0-D3(BJ)": 8.48, "r²SCAN-D4": 8.24, "B2GP-PLYP-D3(BJ)": 8.72, "CCSD(T)": 8.58}, "agreement": "They agree on its sign, and span 0.52 eV (6% of ωB97M-V's).", "of_which_eV": {"zero-point": 0.01, "spin–orbit": 0.04}}, "the_ion's_relaxation_from_the_neutral's_structure_in_ωB97M-V_eV": -0.13, "the_orbital_that_is_emptied_in_ωB97M-V": {"percent_on": {"Ru 4d": 69, "Cl 3p": 30}, "rms_radius_Å": 1.6, "without_that_electron_it_is_a": "triplet"}}, "attachment": {"vertical_electron_affinity": {"eV": {"ωB97M-V": 1.88, "PBE0-D3(BJ)": 1.75, "r²SCAN-D4": 1.68, "B2GP-PLYP-D3(BJ)": 1.66, "CCSD(T)": 1.9}, "agreement": "They agree on its sign, and span 0.24 eV (13% of ωB97M-V's).", "of_which_eV": {"spin–orbit": -0.03}}, "adiabatic_electron_affinity": {"eV": {"ωB97M-V": 2.66, "PBE0-D3(BJ)": 2.43, "r²SCAN-D4": 2.35, "B2GP-PLYP-D3(BJ)": 2.44, "CCSD(T)": 2.56}, "agreement": "They agree on its sign, and span 0.31 eV (12% of ωB97M-V's).", "of_which_eV": {"zero-point": 0.04, "spin–orbit": -0.02}}, "anion's_vertical_detachment_energy": {"eV": {"ωB97M-V": 3.02, "PBE0-D3(BJ)": 2.77, "r²SCAN-D4": 2.55, "B2GP-PLYP-D3(BJ)": 2.85, "CCSD(T)": 2.86}, "agreement": "They agree on its sign, and span 0.47 eV (16% of ωB97M-V's).", "of_which_eV": {"spin–orbit": 0.0}}, "the_ion's_relaxation_from_the_neutral's_structure_in_ωB97M-V_eV": -0.74, "the_extra_electron's_orbital_in_the_relaxed_anion_in_ωB97M-V": {"percent_on": {"Ru 4d": 80, "Cl 3p": 11, "Ru 5s": 5}, "rms_radius_Å": 1.4, "without_that_electron_it_is_a": "quartet"}}, "breaking": {"a_threshold_is": "The least energy that an electron has to bring, for two parts at rest in their lowest forms. An ion can appear later than that, since no barrier or rate of breaking is calculated, and attachment happens only at the molecule's resonances, which aren't calculated either. A negative threshold means that the step gives out energy. To break a bond into neutrals or an ion pair, an electron usually has to excite the molecule first, which can take several eV more than the energy given. Only the breaks that are listed were calculated, and another, such as one within a ligand or the loss of H2 or HX, may need less.", "breaks": [{"parts": [{"species": "RuCl(NH2)", "name": "amidochlororuthenium", "spins": {"RuCl(NH2)": "quintet", "RuCl(NH2)⁺": "quartet", "RuCl(NH2)⁻": "quartet"}, "in_ωB97M-V_eV": {"adiabatic ionisation energy": 8.52, "adiabatic electron affinity": 1.95}}, {"species": "Cl", "name": "chlorine atom", "spins": {"Cl": "doublet", "Cl⁺": "triplet", "Cl⁻": "singlet"}, "in_ωB97M-V_eV": {"adiabatic ionisation energy": 12.99, "adiabatic electron affinity": 3.59}}], "thresholds": [{"bond dissociation energy at 0 K": "RuCl2(NH2) → RuCl(NH2) + Cl", "eV": {"ωB97M-V": 3.08, "PBE0-D3(BJ)": 3.12, "r²SCAN-D4": 3.32, "B2GP-PLYP-D3(BJ)": 3.18, "CCSD(T)": 3.06}, "agreement": "They agree on its sign, and span 0.26 eV (8% of ωB97M-V's).", "of_which_eV": {"zero-point": -0.11, "spin–orbit": -0.02}}, {"dissociative ionisation": "e⁻ + RuCl2(NH2) → RuCl(NH2)⁺ + Cl + 2 e⁻", "eV": {"ωB97M-V": 11.6, "PBE0-D3(BJ)": 11.51, "r²SCAN-D4": 11.56, "B2GP-PLYP-D3(BJ)": 11.72, "CCSD(T)": 11.52}, "agreement": "They agree on its sign, and span 0.21 eV (2% of ωB97M-V's).", "of_which_eV": {"zero-point": -0.05, "spin–orbit": 0.0}, "dissociation_energy_of_RuCl2(NH2)⁺_into_these_in_ωB97M-V_eV": 2.84}, {"dissociative ionisation": "e⁻ + RuCl2(NH2) → RuCl(NH2) + Cl⁺ + 2 e⁻", "eV": {"ωB97M-V": 16.06, "PBE0-D3(BJ)": 16.09, "r²SCAN-D4": 16.34, "B2GP-PLYP-D3(BJ)": 16.06, "CCSD(T)": 15.96}, "agreement": "They agree on its sign, and span 0.38 eV (2% of ωB97M-V's).", "of_which_eV": {"zero-point": -0.11, "spin–orbit": 0.01}, "dissociation_energy_of_RuCl2(NH2)⁺_into_these_in_ωB97M-V_eV": 7.3}, {"dissociative attachment": "e⁻ + RuCl2(NH2) → RuCl(NH2)⁻ + Cl", "eV": {"ωB97M-V": 1.13, "PBE0-D3(BJ)": 1.41, "r²SCAN-D4": 1.57, "B2GP-PLYP-D3(BJ)": 1.26, "CCSD(T)": 1.11}, "agreement": "They agree on its sign, and span 0.46 eV (41% of ωB97M-V's).", "of_which_eV": {"zero-point": -0.13, "spin–orbit": -0.02}, "dissociation_energy_of_RuCl2(NH2)⁻_into_these_in_ωB97M-V_eV": 3.79}, {"dissociative attachment": "e⁻ + RuCl2(NH2) → RuCl(NH2) + Cl⁻", "eV": {"ωB97M-V": -0.51, "PBE0-D3(BJ)": -0.4, "r²SCAN-D4": -0.25, "B2GP-PLYP-D3(BJ)": -0.33, "CCSD(T)": -0.46}, "agreement": "They agree on its sign, and span 0.26 eV (51% of ωB97M-V's).", "of_which_eV": {"zero-point": -0.11, "spin–orbit": 0.02}, "dissociation_energy_of_RuCl2(NH2)⁻_into_these_in_ωB97M-V_eV": 2.15}, {"ion pair": "e⁻ + RuCl2(NH2) → RuCl(NH2)⁺ + Cl⁻ + e⁻", "eV": {"ωB97M-V": 8.01, "PBE0-D3(BJ)": 7.99, "r²SCAN-D4": 7.99, "B2GP-PLYP-D3(BJ)": 8.21, "CCSD(T)": 7.99}, "agreement": "They agree on its sign, and span 0.22 eV (3% of ωB97M-V's).", "of_which_eV": {"zero-point": -0.05, "spin–orbit": 0.04}}]}, {"parts": [{"species": "RuCl2", "name": "ruthenium dichloride", "spins": {"RuCl2": "quintet", "RuCl2⁺": "quartet", "RuCl2⁻": "quartet"}, "in_ωB97M-V_eV": {"adiabatic ionisation energy": 9.78, "adiabatic electron affinity": 2.74}}, {"species": "NH2", "name": "amino radical", "spins": {"NH2": "doublet", "NH2⁺": "triplet", "NH2⁻": "singlet"}, "in_ωB97M-V_eV": {"adiabatic ionisation energy": 11.11, "adiabatic electron affinity": 0.67}}], "thresholds": [{"bond dissociation energy at 0 K": "RuCl2(NH2) → RuCl2 + NH2", "eV": {"ωB97M-V": 2.18, "PBE0-D3(BJ)": 2.17, "r²SCAN-D4": 2.28, "B2GP-PLYP-D3(BJ)": 2.31, "CCSD(T)": 2.2}, "agreement": "They agree on its sign, and span 0.14 eV (6% of ωB97M-V's).", "of_which_eV": {"zero-point": -0.21, "spin–orbit": 0.02}}, {"dissociative ionisation": "e⁻ + RuCl2(NH2) → RuCl2⁺ + NH2 + 2 e⁻", "eV": {"ωB97M-V": 11.96, "PBE0-D3(BJ)": 11.83, "r²SCAN-D4": 11.71, "B2GP-PLYP-D3(BJ)": 11.96, "CCSD(T)": 11.98}, "agreement": "They agree on its sign, and span 0.27 eV (2% of ωB97M-V's).", "of_which_eV": {"zero-point": -0.2, "spin–orbit": -0.08}, "dissociation_energy_of_RuCl2(NH2)⁺_into_these_in_ωB97M-V_eV": 3.2}, {"dissociative ionisation": "e⁻ + RuCl2(NH2) → RuCl2 + NH2⁺ + 2 e⁻", "eV": {"ωB97M-V": 13.29, "PBE0-D3(BJ)": 13.27, "r²SCAN-D4": 13.36, "B2GP-PLYP-D3(BJ)": 13.39, "CCSD(T)": 13.32}, "agreement": "They agree on its sign, and span 0.12 eV (1% of ωB97M-V's).", "of_which_eV": {"zero-point": -0.27, "spin–orbit": 0.02}, "dissociation_energy_of_RuCl2(NH2)⁺_into_these_in_ωB97M-V_eV": 4.53}, {"dissociative attachment": "e⁻ + RuCl2(NH2) → RuCl2⁻ + NH2", "eV": {"ωB97M-V": -0.56, "PBE0-D3(BJ)": -0.3, "r²SCAN-D4": -0.19, "B2GP-PLYP-D3(BJ)": -0.36, "CCSD(T)": -0.45}, "agreement": "They agree on its sign, and span 0.37 eV (66% of ωB97M-V's).", "of_which_eV": {"zero-point": -0.21, "spin–orbit": 0.01}, "dissociation_energy_of_RuCl2(NH2)⁻_into_these_in_ωB97M-V_eV": 2.1}, {"dissociative attachment": "e⁻ + RuCl2(NH2) → RuCl2 + NH2⁻", "eV": {"ωB97M-V": 1.51, "PBE0-D3(BJ)": 1.63, "r²SCAN-D4": 1.75, "B2GP-PLYP-D3(BJ)": 1.67, "CCSD(T)": 1.48}, "agreement": "They agree on its sign, and span 0.27 eV (18% of ωB97M-V's).", "of_which_eV": {"zero-point": -0.22, "spin–orbit": 0.02}, "dissociation_energy_of_RuCl2(NH2)⁻_into_these_in_ωB97M-V_eV": 4.17}, {"ion pair": "e⁻ + RuCl2(NH2) → RuCl2⁻ + NH2⁺ + e⁻", "eV": {"ωB97M-V": 10.54, "PBE0-D3(BJ)": 10.79, "r²SCAN-D4": 10.89, "B2GP-PLYP-D3(BJ)": 10.72, "CCSD(T)": 10.67}, "agreement": "They agree on its sign, and span 0.35 eV (3% of ωB97M-V's).", "of_which_eV": {"zero-point": -0.28, "spin–orbit": 0.01}}]}], "notes": ["In ωB97M-V the lowest dissociative ionisation here is e⁻ + RuCl2(NH2) → RuCl(NH2)⁺ + Cl + 2 e⁻, at 11.60 eV. It's the lowest in the other methods too.", "In ωB97M-V the lowest dissociative attachment here is e⁻ + RuCl2(NH2) → RuCl2⁻ + NH2, at -0.56 eV. Another is lower in PBE0-D3(BJ) and r²SCAN-D4."]}, "structures": [{"species": "RuCl2(NH2)", "spin": "doublet", "⟨S²⟩_in_ωB97M-V": 0.75, "spins_relaxed": ["doublet", "quartet"], "electronic_energies_of_other_low_spins_over_this_one_eV": {"quartet": {"ωB97M-V": 0.18, "PBE0-D3(BJ)": 0.11, "r²SCAN-D4": -0.01, "B2GP-PLYP-D3(BJ)": 0.18}}, "in_ωB97X-D3(BJ)": {"parts": [{"part": "Ru", "count": 1, "Hirshfeld_charge_e": 0.47, "Hirshfeld_spin": 0.98}, {"part": "Cl", "count": 2, "distances_Å": {"Ru–Cl": 2.21}, "Hirshfeld_charge_e": -0.25, "Hirshfeld_spin": 0.01}, {"part": "NH2", "count": 1, "distances_Å": {"Ru–N": 1.799}, "Hirshfeld_charge_e": 0.02, "Hirshfeld_spin": -0.01}], "angles_degrees": {"Cl–Ru–Cl": [126], "Cl–Ru–N": [117]}, "zero_point_energy_eV": 0.784, "harmonic_wavenumbers_cm⁻¹": "106 119 172 393 440 498 609 786 802 1590 3514 3622", "atoms_Å": "Ru 0.000 0.000 0.000; Cl 0.608 -2.112 -0.224; Cl 1.147 1.757 -0.693; N -1.569 0.318 0.820; H -1.654 0.451 1.821; H -2.451 0.381 0.324"}}, {"species": "RuCl2(NH2)⁺", "spin": "triplet", "⟨S²⟩_in_ωB97M-V": 2.02, "spins_relaxed": ["singlet", "triplet", "quintet"], "electronic_energies_of_other_low_spins_over_this_one_eV": {"singlet": {"ωB97M-V": 0.3, "PBE0-D3(BJ)": 0.27, "r²SCAN-D4": 0.2, "B2GP-PLYP-D3(BJ)": 0.0, "note": "This is a mixture of spins (⟨S²⟩ is 1.01 in ωB97M-V), so the pure singlet's gap may differ much. It's probably about twice as large."}, "quintet": {"ωB97M-V": 0.37, "PBE0-D3(BJ)": 0.31, "r²SCAN-D4": 0.27, "B2GP-PLYP-D3(BJ)": 0.35}}, "starts_relaxed": {"by the learned potential": 66, "by DFT": 22}, "in_ωB97X-D3(BJ)": {"parts": [{"part": "Ru", "count": 1, "Hirshfeld_charge_e": 0.77, "Hirshfeld_spin": 1.69}, {"part": "Cl", "count": 2, "distances_Å": {"Ru–Cl": 2.136}, "Hirshfeld_charge_e": 0.01, "Hirshfeld_spin": 0.2}, {"part": "NH2", "count": 1, "distances_Å": {"Ru–N": 1.787}, "Hirshfeld_charge_e": 0.21, "Hirshfeld_spin": -0.1}], "angles_degrees": {"Cl–Ru–Cl": [134], "Cl–Ru–N": [113]}, "zero_point_energy_eV": 0.799, "harmonic_wavenumbers_cm⁻¹": "61 124 194 450 504 553 716 820 827 1591 3464 3580", "atoms_Å": "Ru 0.000 0.000 0.000; Cl 0.399 -2.088 -0.204; Cl 0.974 1.765 -0.706; N -1.464 0.344 0.965; H -1.440 0.469 1.976; H -2.391 0.426 0.549"}}, {"species": "RuCl2(NH2)⁻", "spin": "triplet", "⟨S²⟩_in_ωB97M-V": 2.01, "spins_relaxed": ["singlet", "triplet", "quintet"], "electronic_energies_of_other_low_spins_over_this_one_eV": {"quintet": {"ωB97M-V": 0.21, "PBE0-D3(BJ)": 0.15, "r²SCAN-D4": 0.14, "B2GP-PLYP-D3(BJ)": 0.18}, "singlet": {"ωB97M-V": 0.35, "PBE0-D3(BJ)": 0.34, "r²SCAN-D4": 0.28, "B2GP-PLYP-D3(BJ)": 0.4, "note": "This is a mixture of spins (⟨S²⟩ is 1.01 in ωB97M-V), so the pure singlet's gap may differ much. It's probably about twice as large."}}, "starts_relaxed": {"by the learned potential": 66, "by DFT": 22}, "in_ωB97X-D3(BJ)": {"parts": [{"part": "Ru", "count": 1, "Hirshfeld_charge_e": 0.18, "Hirshfeld_spin": 1.74}, {"part": "Cl", "count": 2, "distances_Å": {"Ru–Cl": 2.339}, "Hirshfeld_charge_e": -0.47, "Hirshfeld_spin": 0.06}, {"part": "NH2", "count": 1, "distances_Å": {"Ru–N": 1.888}, "Hirshfeld_charge_e": -0.24, "Hirshfeld_spin": 0.14}], "angles_degrees": {"Cl–Ru–Cl": [170], "Cl–Ru–N": [94]}, "zero_point_energy_eV": 0.745, "harmonic_wavenumbers_cm⁻¹": "78 122 140 288 327 358 464 690 858 1539 3526 3637", "atoms_Å": "Ru 0.000 0.000 0.000; Cl -0.163 -2.332 0.098; Cl 0.318 2.273 -0.453; N -1.449 0.290 1.175; H -1.919 1.184 1.110; H -2.097 -0.476 1.305"}}], "notes_on_the_results": {"doubts": ["CCSD(T) is unsure, since its triples move it by 0.64 eV for e⁻ + RuCl2(NH2) → RuCl2 + NH2⁺ + 2 e⁻.", "In the reference determinant of B2GP-PLYP-D3(BJ), RuCl2(NH2)⁺ is a mixture of spins (⟨S²⟩ is 2.30, against 2.00 for a pure triplet), which makes B2GP-PLYP-D3(BJ) less sure.", "In the reference determinant of B2GP-PLYP-D3(BJ), RuCl2(NH2)⁺ at the neutral's structure is a mixture of spins (⟨S²⟩ is 2.34, against 2.00 for a pure triplet), which makes B2GP-PLYP-D3(BJ) less sure.", "In ωB97M-V, RuCl2(NH2)⁻ at the neutral's structure is a mixture of spins (⟨S²⟩ is 0.17, against 0.00 for a pure singlet), and no energy is corrected for that."]}, "run_times": ["ωB97X-D3(BJ) relaxations of a neutral species, with its vibrations, and its single points in four functionals and with spin–orbit coupling, and its ions at that structure, its Hartree–Fock orbitals and its dipole in small fields, in PySCF, 5 runs (1 to 6 atoms): 20 to 1,035 s each on 4 vCPUs (AMD EPYC, Intel Xeon).", "CCSD(T) in a quadruple-zeta basis, in PySCF, 6 runs (6 atoms): 732 to 1,659 s each on 16 vCPUs (AMD EPYC).", "search over the ions' shapes, conformers and spins, with the learned potential OrbMol-v2, 4 runs (3 to 6 atoms): 16 to 57 s each on 4 vCPUs (AMD EPYC, Intel Xeon).", "ωB97X-D3(BJ) relaxations of a cation, with its vibrations, and its single points in four functionals and with spin–orbit coupling, in PySCF, 5 runs (1 to 6 atoms): 14 to 1,666 s each on 4 vCPUs (AMD EPYC).", "ωB97X-D3(BJ) relaxations of an anion, with its vibrations, and its single points in four functionals and with spin–orbit coupling, in PySCF, 5 runs (1 to 6 atoms): 13 to 4,150 s each on 4 vCPUs (AMD EPYC).", "search over shapes, conformers and spins, with the learned potential OrbMol-v2 (5 atoms): 27 s on 4 vCPUs (Intel Xeon).", "CCSD(T) in a quadruple-zeta basis, in PySCF, 12 runs (3 to 5 atoms): 269 to 601 s each on 8 vCPUs (AMD EPYC, Intel Xeon).", "CCSD(T) in a quadruple-zeta basis, in PySCF, 6 runs (1 to 3 atoms): 6 to 10 s each on 4 vCPUs (AMD EPYC).", "a repeat of two charges' ωB97M-V single points, for the orbital between them, in PySCF (6 atoms): 177 s on 4 vCPUs (Intel Xeon)."]}